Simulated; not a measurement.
{"material": "amorphous HfO₂ on InP", "family": "amorphous insulators on silicon, germanium and other cubic channels", "design": {"channel": "InP", "host": "Hf", "guest": null, "share": 0.5, "nitrogen": 0}, "what": "one periodic stack of amorphous HfO₂ and InP(001), with two interfaces", "formula": "Hf46In48O104P40", "method": "A stack is periodic, with two abrupt interfaces on InP(001), and has no native oxide, interlayer, hydrogen or fixed charge. Both of the channel's faces end in In. The insulator has just enough extra anions to take the electrons of the faces' cut bonds. The insulator was melted and quenched between the faces by the learned potential PET-MAD, with every mass set to 25 u, under restraints that keep the channel whole, its back bonds free of anions, the anions apart and the film unpolarised. Then r²SCAN relaxed it for up to about eight steps at one k-point, with the channel's inner planes held, and lined up the two sides by the potentials at their atoms. The insulator's edges are medians over 6 cells of the glass alone, which PET-MAD quenched and r²SCAN relaxed. They are from PBE0 with 1/ε∞ of exact exchange, in one snapshot of PET-MAD's zero-point and 300 K vibrations. The channel's edges are HSE06's at r²SCAN's lattice, with the valence edge raised as spin–orbit coupling raises r²SCAN's. The code is our DFT code, but for the channel's lattice and spin–orbit shift and the glass's ε∞, which are VASP's.", "check_against_measurements": {"summary": "This method failed its check, against internal photoemission from one group on 12 channels and photoemission from seven groups on silicon. Between channels, a change in the insulator's conduction edge over the channel's valence edge was 0.68 eV off (root mean square), where 0.5 was allowed and predicting no change gives 0.70. A change of insulator was 0.69 eV off for electrons, against 0.64, and 0.87 for holes, against 0.92. Without silica, both were about twice as far off as predicting no change. Against internal photoemission, the conduction edges of insulators other than silica lay 0.5 eV too low on silicon, on average, and 0.5 eV too high on germanium. Barriers for holes were 0.7 eV too high on average, and Al₂O₃'s and HfO₂'s on silicon 0.9 to 2.3 eV too high. Nine of the alloy channels weren't compared, SiGe among them. The channel's gap, which the barrier for electrons subtracts, is unchecked, as are the density, the permittivity and the bonds.", "properties": {}}, "caveats": ["The potential feels no long-range field, and it sets where the ions near the interface end up, and so the interface's dipole. Melting eight pairs again in r²SCAN moved their mean barriers by up to 0.7 eV, and the standard errors leave that out.", "A stack has a gap if r²SCAN gives it over 0.3 eV at its one k-point. The others are averaged in, and the mean is unsound if they are the majority.", "By our own rule, a cell is partly crystallised if its cations' strongest Bragg peak is over half a perfect crystal's. Glassy ones have 0.15 to 0.4 of it, and some lie between.", "The hybrid's gaps of these glasses can miss those of real films by about 2 eV either way. Silica's is 9.9 eV against a measured 8.9 (Afanas'ev and Stesmans, 2000)."], "this_stack": {"electron_barrier_ev": 2.654, "hole_barrier_ev": 2.25, "r2scan_gap_at_one_k_point_ev": 1.793}, "mean_of_all_stacks": {"electron_barrier_ev": 2.655, "hole_barrier_ev": 2.249, "percent_with_a_gap": 100.0}, "partly_crystallised": false, "strongest_bragg_peak_of_the_cations": 0.206, "mean_atom_of_the_channel_faces": {"bonds_to_insulator_anions": 2.375, "bonds_to_insulator_cations": 0.062, "bonds_along_the_face": 0.0, "share_with_under_four_bonds": 0.0}, "largest_force_left_ev_angstrom": 0.141, "quench_ps": 13.8, "structure_from_learned_potential": {"lattice_angstrom": [[11.81, 0.0, 0.0], [0.0, 11.81, 0.0], [0.0, 0.0, 31.292]], "sites_fractional": [["In", 0.0048, 0.0081, 0.4777], ["In", 0.2484, 0.2831, 0.4772], ["In", 0.0083, 0.5065, 0.4778], ["In", 0.26, 0.7563, 0.4774], ["In", 0.4683, 0.9969, 0.4659], ["In", 0.7071, 0.2188, 0.4694], ["In", 0.5069, 0.5059, 0.4649], ["In", 0.7574, 0.7717, 0.4772], ["P", 0.1207, 0.3857, 0.4251], ["P", 0.3591, 0.1414, 0.4249], ["P", 0.1281, 0.8784, 0.4302], ["P", 0.3707, 0.6301, 0.4246], ["P", 0.6256, 0.3715, 0.4216], ["P", 0.873, 0.127, 0.4297], ["P", 0.6248, 0.8806, 0.4263], ["P", 0.875, 0.629, 0.4315], ["In", 0.9984, 0.2515, 0.3795], ["In", 0.2474, 0.0013, 0.3784], ["In", 0.0014, 0.7505, 0.3808], ["In", 0.2502, 0.5025, 0.3772], ["In", 0.4958, 0.2476, 0.3764], ["In", 0.7519, 1.0, 0.3786], ["In", 0.5029, 0.7531, 0.3787], ["In", 0.7559, 0.5043, 0.3789], ["P", 0.125, 0.125, 0.3302], ["P", 0.375, 0.375, 0.3302], ["P", 0.125, 0.625, 0.3302], ["P", 0.375, 0.875, 0.3302], ["P", 0.625, 0.125, 0.3302], ["P", 0.875, 0.375, 0.3302], ["P", 0.625, 0.625, 0.3302], ["P", 0.875, 0.875, 0.3302], ["In", 0.0, 0.0, 0.2831], ["In", 0.25, 0.25, 0.2831], ["In", 0.0, 0.5, 0.2831], ["In", 0.25, 0.75, 0.2831], ["In", 0.5, 0.0, 0.2831], ["In", 0.75, 0.25, 0.2831], ["In", 0.5, 0.5, 0.2831], ["In", 0.75, 0.75, 0.2831], ["P", 0.125, 0.375, 0.2359], ["P", 0.375, 0.125, 0.2359], ["P", 0.125, 0.875, 0.2359], ["P", 0.375, 0.625, 0.2359], ["P", 0.625, 0.375, 0.2359], ["P", 0.875, 0.125, 0.2359], ["P", 0.625, 0.875, 0.2359], ["P", 0.875, 0.625, 0.2359], ["In", 0.0, 0.25, 0.1887], ["In", 0.25, 0.0, 0.1887], ["In", 0.0, 0.75, 0.1887], ["In", 0.25, 0.5, 0.1887], ["In", 0.5, 0.25, 0.1887], ["In", 0.75, 0.0, 0.1887], ["In", 0.5, 0.75, 0.1887], ["In", 0.75, 0.5, 0.1887], ["P", 0.125, 0.125, 0.1415], ["P", 0.375, 0.375, 0.1415], ["P", 0.125, 0.625, 0.1415], ["P", 0.375, 0.875, 0.1415], ["P", 0.625, 0.125, 0.1415], ["P", 0.875, 0.375, 0.1415], ["P", 0.625, 0.625, 0.1415], ["P", 0.875, 0.875, 0.1415], ["In", 0.0093, 0.9921, 0.0966], ["In", 0.2563, 0.2466, 0.0951], ["In", 0.0072, 0.4948, 0.0923], ["In", 0.255, 0.741, 0.0944], ["In", 0.507, 0.992, 0.0973], ["In", 0.7579, 0.2461, 0.0919], ["In", 0.513, 0.4875, 0.093], ["In", 0.7618, 0.7357, 0.0945], ["P", 0.1467, 0.3788, 0.0459], ["P", 0.3877, 0.1191, 0.0524], ["P", 0.1279, 0.8666, 0.0481], ["P", 0.3811, 0.6103, 0.048], ["P", 0.6323, 0.363, 0.0391], ["P", 0.9058, 0.1271, 0.0495], ["P", 0.6322, 0.8632, 0.052], ["P", 0.8817, 0.6146, 0.0409], ["In", 0.0491, 0.241, 0.9958], ["In", 0.2669, 0.9892, 0.0078], ["In", 0.0002, 0.7581, 0.9963], ["In", 0.2969, 0.4673, 0.9934], ["In", 0.5211, 0.2033, 0.9942], ["In", 0.7679, 0.9932, 0.0164], ["In", 0.4971, 0.746, 0.0066], ["In", 0.7894, 0.4608, 0.9922], ["O", 0.379, 0.3196, 0.9733], ["O", 0.8081, 0.4753, 0.7181], ["Hf", 0.9229, 0.5832, 0.8737], ["Hf", 0.8359, 0.0407, 0.6701], ["Hf", 0.7615, 0.3523, 0.5822], ["O", 0.3675, 0.5966, 0.678], ["O", 0.405, 0.8304, 0.6292], ["Hf", 0.4503, 0.9955, 0.6429], ["O", 0.7914, 0.533, 0.9262], ["Hf", 0.8992, 0.8689, 0.5652], ["Hf", 0.6685, 0.9598, 0.8544], ["O", 0.3292, 0.6025, 0.7656], ["O", 0.1269, 0.995, 0.7554], ["O", 0.1366, 0.1489, 0.5006], ["Hf", 0.2915, 0.219, 0.9336], ["O", 0.643, 0.6263, 0.8759], ["O", 0.2564, 0.4171, 0.7083], ["O", 0.2231, 0.869, 0.7039], ["O", 0.0078, 0.7534, 0.5839], ["Hf", 0.1991, 0.6361, 0.9077], ["O", 0.0474, 0.4019, 0.6842], ["Hf", 0.0825, 0.3338, 0.882], ["Hf", 0.5919, 0.0036, 0.7306], ["O", 0.9642, 0.1668, 0.6703], ["O", 0.3609, 0.7646, 0.8999], ["O", 0.6867, 0.0992, 0.8153], ["Hf", 0.3771, 0.3933, 0.8392], ["O", 0.8203, 0.498, 0.8356], ["Hf", 0.1016, 0.1285, 0.8095], ["O", 0.3294, 0.0178, 0.5255], ["O", 0.548, 0.5782, 0.7366], ["O", 0.2918, 0.0622, 0.8915], ["O", 0.1022, 0.6712, 0.9555], ["O", 0.451, 0.2228, 0.8414], ["O", 0.7739, 0.9812, 0.7276], ["O", 0.7297, 0.6684, 0.7724], ["O", 0.4096, 0.2581, 0.5702], ["O", 0.84, 0.9634, 0.6138], ["O", 0.5132, 0.4563, 0.8744], ["O", 0.1748, 0.1209, 0.9693], ["O", 0.0416, 0.9734, 0.5474], ["Hf", 0.6072, 0.2392, 0.6701], ["O", 0.914, 0.7195, 0.7313], ["Hf", 0.0654, 0.3593, 0.5718], ["O", 0.7261, 0.3895, 0.6489], ["O", 0.85, 0.9179, 0.8548], ["O", 0.6935, 0.1277, 0.9789], ["Hf", 0.5498, 0.1655, 0.5583], ["O", 0.1056, 0.1662, 0.878], ["O", 0.4744, 0.6995, 0.8291], ["Hf", 0.5589, 0.7203, 0.7729], ["O", 0.6917, 0.2728, 0.5319], ["O", 0.6187, 0.0385, 0.6671], ["Hf", 0.4405, 0.6567, 0.6206], ["O", 0.948, 0.6749, 0.8212], ["O", 0.1419, 0.6484, 0.6875], ["O", 0.8764, 0.7275, 0.9007], ["O", 0.156, 0.7383, 0.8579], ["Hf", 0.7928, 0.8302, 0.7601], ["O", 0.202, 0.3832, 0.5349], ["O", 0.5599, 0.6754, 0.9499], ["O", 0.7665, 0.0903, 0.8922], ["O", 0.6225, 0.832, 0.7292], ["O", 0.1032, 0.3088, 0.8183], ["Hf", 0.4042, 0.4649, 0.7381], ["O", 0.274, 0.1088, 0.7918], ["O", 0.4235, 0.8396, 0.4939], ["O", 0.2326, 0.152, 0.6821], ["Hf", 0.3865, 0.9275, 0.9239], ["O", 0.1458, 0.2026, 0.5896], ["O", 0.8742, 0.898, 0.5011], ["Hf", 0.2986, 0.7262, 0.8166], ["O", 0.4275, 0.9891, 0.7074], ["O", 0.0213, 0.4891, 0.7688], ["Hf", 0.1336, 0.3749, 0.7554], ["Hf", 0.3991, 0.8776, 0.5559], ["O", 0.6933, 0.3262, 0.921], ["Hf", 0.7154, 0.703, 0.923], ["Hf", 0.5715, 0.2268, 0.795], ["Hf", 0.1171, 0.02, 0.9117], ["O", 0.741, 0.5083, 0.5719], ["O", 0.7724, 0.2023, 0.6847], ["O", 0.5098, 0.7437, 0.5683], ["Hf", 0.6502, 0.5146, 0.6881], ["O", 0.9461, 0.0824, 0.9406], ["O", 0.6484, 0.2254, 0.6059], ["Hf", 0.1808, 0.5008, 0.6579], ["O", 0.6933, 0.8707, 0.9125], ["Hf", 0.8054, 0.2119, 0.9405], ["Hf", 0.8614, 0.9403, 0.9197], ["Hf", 0.89, 0.3328, 0.674], ["Hf", 0.8187, 0.1916, 0.8413], ["O", 0.3011, 0.0389, 0.6082], ["Hf", 0.3585, 0.424, 0.5627], ["O", 0.2876, 0.3945, 0.7854], ["O", 0.2255, 0.918, 0.9455], ["O", 0.1005, 0.9771, 0.8449], ["O", 0.9077, 0.2892, 0.8855], ["O", 0.5323, 0.3908, 0.6924], ["Hf", 0.879, 0.5744, 0.7675], ["O", 0.2503, 0.7884, 0.5485], ["O", 0.4971, 0.3816, 0.785], ["O", 0.0811, 0.5104, 0.601], ["O", 0.8525, 0.8593, 0.9784], ["O", 0.9556, 0.3974, 0.5274], ["O", 0.4907, 0.5252, 0.5769], ["O", 0.6674, 0.8515, 0.8072], ["O", 0.3975, 0.4027, 0.5002], ["Hf", 0.1828, 0.0646, 0.5526], ["O", 0.5048, 0.9715, 0.8751], ["O", 0.8905, 0.3199, 0.9785], ["Hf", 0.0029, 0.8368, 0.8433], ["O", 0.577, 0.1125, 0.4979], ["O", 0.4012, 0.7998, 0.7543], ["Hf", 0.4645, 0.6256, 0.8908], ["O", 0.1238, 0.6234, 0.5072], ["O", 0.0758, 0.5139, 0.8865], ["O", 0.2738, 0.3247, 0.8817], ["O", 0.5998, 0.6222, 0.6439], ["O", 0.4224, 0.1075, 0.9504], ["O", 0.0788, 0.2148, 0.7471], ["O", 0.5904, 0.1857, 0.7334], ["O", 0.6235, 0.614, 0.4951], ["O", 0.4937, 0.0422, 0.7852], ["Hf", 0.3068, 0.9559, 0.7539], ["O", 0.952, 0.8788, 0.7817], ["O", 0.9835, 0.9534, 0.691], ["Hf", 0.0906, 0.096, 0.703], ["O", 0.6967, 0.3139, 0.8283], ["Hf", 0.3867, 0.0594, 0.8363], ["O", 0.0173, 0.8825, 0.9104], ["O", 0.2825, 0.5929, 0.5984], ["O", 0.4528, 0.1755, 0.6493], ["O", 0.9145, 0.3246, 0.6101], ["O", 0.139, 0.3229, 0.9441], ["Hf", 0.0553, 0.8332, 0.7316], ["Hf", 0.294, 0.2096, 0.6284], ["O", 0.3212, 0.9014, 0.8178], ["O", 0.3327, 0.5628, 0.9386], ["O", 0.2729, 0.379, 0.6213], ["O", 0.9329, 0.1331, 0.8054], ["Hf", 0.1392, 0.662, 0.5678], ["O", 0.518, 0.0069, 0.5805], ["O", 0.7625, 0.7569, 0.5482], ["Hf", 0.6414, 0.6352, 0.5559], ["Hf", 0.283, 0.7082, 0.7157], ["Hf", 0.6866, 0.4427, 0.8749], ["O", 0.4209, 0.89, 0.9842], ["O", 0.1729, 0.7562, 0.7706], ["O", 0.3174, 0.5667, 0.8555]]}, "structure_after_r2scan": {"lattice_angstrom": [[11.81, 0.0, 0.0], [0.0, 11.81, 0.0], [0.0, 0.0, 31.292]], "sites_fractional": [["In", 0.9894, 0.9991, 0.4773], ["In", 0.2272, 0.2585, 0.4728], ["In", 0.0207, 0.5184, 0.4763], ["In", 0.2552, 0.7564, 0.4742], ["In", 0.4526, 0.9973, 0.4681], ["In", 0.7047, 0.2142, 0.4685], ["In", 0.5155, 0.5159, 0.4638], ["In", 0.7413, 0.7664, 0.4782], ["P", 0.1176, 0.3859, 0.4232], ["P", 0.3571, 0.1416, 0.4223], ["P", 0.1217, 0.8781, 0.4288], ["P", 0.3704, 0.6296, 0.4233], ["P", 0.6309, 0.3744, 0.4221], ["P", 0.8685, 0.1239, 0.428], ["P", 0.6144, 0.8827, 0.4274], ["P", 0.8737, 0.6327, 0.4323], ["In", 0.9953, 0.2497, 0.3789], ["In", 0.2449, 0.9992, 0.378], ["In", 0.9993, 0.7495, 0.3802], ["In", 0.2512, 0.5006, 0.3767], ["In", 0.499, 0.2514, 0.3768], ["In", 0.7466, 0.9957, 0.3789], ["In", 0.5022, 0.7532, 0.3782], ["In", 0.7595, 0.5056, 0.379], ["P", 0.125, 0.125, 0.3302], ["P", 0.375, 0.375, 0.3302], ["P", 0.125, 0.625, 0.3302], ["P", 0.375, 0.875, 0.3302], ["P", 0.625, 0.125, 0.3302], ["P", 0.875, 0.375, 0.3302], ["P", 0.625, 0.625, 0.3302], ["P", 0.875, 0.875, 0.3302], ["In", 0.0, 0.0, 0.2831], ["In", 0.25, 0.25, 0.2831], ["In", 0.0, 0.5, 0.2831], ["In", 0.25, 0.75, 0.2831], ["In", 0.5, 0.0, 0.2831], ["In", 0.75, 0.25, 0.2831], ["In", 0.5, 0.5, 0.2831], ["In", 0.75, 0.75, 0.2831], ["P", 0.125, 0.375, 0.2359], ["P", 0.375, 0.125, 0.2359], ["P", 0.125, 0.875, 0.2359], ["P", 0.375, 0.625, 0.2359], ["P", 0.625, 0.375, 0.2359], ["P", 0.875, 0.125, 0.2359], ["P", 0.625, 0.875, 0.2359], ["P", 0.875, 0.625, 0.2359], ["In", 0.0, 0.25, 0.1887], ["In", 0.25, 0.0, 0.1887], ["In", 0.0, 0.75, 0.1887], ["In", 0.25, 0.5, 0.1887], ["In", 0.5, 0.25, 0.1887], ["In", 0.75, 0.0, 0.1887], ["In", 0.5, 0.75, 0.1887], ["In", 0.75, 0.5, 0.1887], ["P", 0.125, 0.125, 0.1415], ["P", 0.375, 0.375, 0.1415], ["P", 0.125, 0.625, 0.1415], ["P", 0.375, 0.875, 0.1415], ["P", 0.625, 0.125, 0.1415], ["P", 0.875, 0.375, 0.1415], ["P", 0.625, 0.625, 0.1415], ["P", 0.875, 0.875, 0.1415], ["In", 0.0046, 0.9961, 0.0955], ["In", 0.2527, 0.2501, 0.0945], ["In", 0.0027, 0.4994, 0.0917], ["In", 0.2487, 0.7466, 0.0939], ["In", 0.5022, 0.9967, 0.096], ["In", 0.7542, 0.2485, 0.091], ["In", 0.5105, 0.4899, 0.0924], ["In", 0.7561, 0.7407, 0.0933], ["P", 0.1416, 0.384, 0.0451], ["P", 0.3782, 0.1201, 0.0506], ["P", 0.1182, 0.8673, 0.0458], ["P", 0.3752, 0.6143, 0.0484], ["P", 0.6244, 0.3619, 0.0375], ["P", 0.9, 0.1306, 0.0474], ["P", 0.628, 0.8694, 0.0491], ["P", 0.8732, 0.6163, 0.0389], ["In", 0.0383, 0.2516, 0.9948], ["In", 0.2498, 0.9969, 0.0043], ["In", 0.985, 0.7625, 0.9935], ["In", 0.2932, 0.4739, 0.9935], ["In", 0.508, 0.205, 0.9916], ["In", 0.7639, 0.9985, 0.0112], ["In", 0.4829, 0.7559, 0.0064], ["In", 0.7788, 0.4602, 0.9902], ["O", 0.3683, 0.3255, 0.9708], ["O", 0.7792, 0.5113, 0.7212], ["Hf", 0.9087, 0.6033, 0.8745], ["Hf", 0.8133, 0.0421, 0.6717], ["Hf", 0.751, 0.3498, 0.5814], ["O", 0.3644, 0.6083, 0.6802], ["O", 0.4015, 0.8406, 0.6303], ["Hf", 0.4544, 0.0006, 0.6469], ["O", 0.7761, 0.5364, 0.9257], ["Hf", 0.8795, 0.8758, 0.5668], ["Hf", 0.6408, 0.973, 0.8511], ["O", 0.3136, 0.6133, 0.7648], ["O", 0.1192, 0.0142, 0.7496], ["O", 0.1284, 0.1225, 0.4961], ["Hf", 0.2738, 0.2291, 0.9315], ["O", 0.6323, 0.6333, 0.8763], ["O", 0.244, 0.4302, 0.7046], ["O", 0.211, 0.8741, 0.7025], ["O", 0.9877, 0.761, 0.586], ["Hf", 0.1878, 0.6339, 0.9058], ["O", 0.0323, 0.4151, 0.6796], ["Hf", 0.0642, 0.3429, 0.8789], ["Hf", 0.5819, 0.0013, 0.7373], ["O", 0.9495, 0.1675, 0.6624], ["O", 0.3581, 0.7736, 0.8958], ["O", 0.669, 0.1114, 0.8119], ["Hf", 0.3625, 0.4039, 0.8372], ["O", 0.8109, 0.5159, 0.8355], ["Hf", 0.0854, 0.1459, 0.8046], ["O", 0.3357, 0.033, 0.5242], ["O", 0.5406, 0.5882, 0.7331], ["O", 0.2721, 0.0792, 0.8908], ["O", 0.0842, 0.6809, 0.9497], ["O", 0.4372, 0.2382, 0.8411], ["O", 0.7615, 0.9769, 0.7312], ["O", 0.718, 0.7004, 0.7794], ["O", 0.4099, 0.2532, 0.5686], ["O", 0.818, 0.9707, 0.6144], ["O", 0.5043, 0.4627, 0.8719], ["O", 0.1578, 0.1298, 0.9669], ["O", 0.0182, 0.9766, 0.5471], ["Hf", 0.5953, 0.2436, 0.6716], ["O", 0.9028, 0.7371, 0.7359], ["Hf", 0.0709, 0.3653, 0.5697], ["O", 0.731, 0.3998, 0.648], ["O", 0.8059, 0.9051, 0.8403], ["O", 0.6817, 0.129, 0.9747], ["Hf", 0.5498, 0.1595, 0.557], ["O", 0.0849, 0.1775, 0.8732], ["O", 0.4732, 0.7069, 0.8258], ["Hf", 0.5515, 0.7358, 0.7662], ["O", 0.7039, 0.2494, 0.5329], ["O", 0.6163, 0.0433, 0.6697], ["Hf", 0.4233, 0.6671, 0.6212], ["O", 0.9354, 0.7, 0.824], ["O", 0.1273, 0.6542, 0.6907], ["O", 0.8559, 0.7383, 0.9067], ["O", 0.1649, 0.7399, 0.8564], ["Hf", 0.798, 0.8548, 0.7767], ["O", 0.2039, 0.3739, 0.527], ["O", 0.5405, 0.6771, 0.9504], ["O", 0.756, 0.0863, 0.8856], ["O", 0.576, 0.8388, 0.7175], ["O", 0.0848, 0.3242, 0.8143], ["Hf", 0.3918, 0.4771, 0.7357], ["O", 0.2571, 0.1278, 0.7898], ["O", 0.4024, 0.8404, 0.4962], ["O", 0.2164, 0.1615, 0.6754], ["Hf", 0.3674, 0.9368, 0.9216], ["O", 0.1443, 0.1952, 0.582], ["O", 0.8558, 0.893, 0.5011], ["Hf", 0.306, 0.7398, 0.8158], ["O", 0.4135, 0.0037, 0.7092], ["O", 0.0045, 0.5075, 0.7656], ["Hf", 0.1179, 0.3932, 0.7529], ["Hf", 0.3881, 0.8911, 0.5603], ["O", 0.682, 0.322, 0.9161], ["Hf", 0.695, 0.7081, 0.9251], ["Hf", 0.5542, 0.2389, 0.7931], ["Hf", 0.0958, 0.0291, 0.9062], ["O", 0.7034, 0.4944, 0.5637], ["O", 0.7625, 0.2086, 0.6851], ["O", 0.4898, 0.749, 0.5671], ["Hf", 0.6397, 0.5235, 0.6844], ["O", 0.9322, 0.0717, 0.9321], ["O", 0.6337, 0.2372, 0.606], ["Hf", 0.1669, 0.5146, 0.6546], ["O", 0.6731, 0.8718, 0.9072], ["Hf", 0.7942, 0.2084, 0.936], ["Hf", 0.8482, 0.9257, 0.9083], ["Hf", 0.8886, 0.3284, 0.6674], ["Hf", 0.8027, 0.2001, 0.8368], ["O", 0.3006, 0.0365, 0.6053], ["Hf", 0.3583, 0.4102, 0.5548], ["O", 0.2724, 0.4072, 0.7828], ["O", 0.204, 0.9257, 0.9405], ["O", 0.1022, 0.9968, 0.8389], ["O", 0.8909, 0.2936, 0.8818], ["O", 0.5233, 0.3981, 0.6894], ["Hf", 0.8607, 0.592, 0.7682], ["O", 0.2227, 0.8343, 0.5555], ["O", 0.4814, 0.3929, 0.7822], ["O", 0.0758, 0.5222, 0.5954], ["O", 0.8447, 0.8717, 0.9723], ["O", 0.9705, 0.4066, 0.5233], ["O", 0.4509, 0.5366, 0.5775], ["O", 0.6217, 0.8948, 0.7938], ["O", 0.4201, 0.4021, 0.498], ["Hf", 0.1748, 0.0466, 0.5511], ["O", 0.4829, 0.9879, 0.8739], ["O", 0.8768, 0.3173, 0.9746], ["Hf", 0.046, 0.8392, 0.8293], ["O", 0.5707, 0.1131, 0.4956], ["O", 0.3794, 0.8104, 0.7561], ["Hf", 0.4561, 0.6312, 0.8892], ["O", 0.1354, 0.6406, 0.508], ["O", 0.0592, 0.5239, 0.8831], ["O", 0.2552, 0.335, 0.8788], ["O", 0.5935, 0.6254, 0.6354], ["O", 0.4047, 0.1128, 0.9488], ["O", 0.0614, 0.2339, 0.741], ["O", 0.577, 0.1912, 0.7327], ["O", 0.6161, 0.6327, 0.4972], ["O", 0.4729, 0.0645, 0.7856], ["Hf", 0.2917, 0.9691, 0.7532], ["O", 0.9609, 0.9037, 0.7786], ["O", 0.9694, 0.9637, 0.6885], ["Hf", 0.0763, 0.1101, 0.6987], ["O", 0.6857, 0.3267, 0.8241], ["Hf", 0.3651, 0.0794, 0.8357], ["O", 0.0054, 0.8844, 0.8929], ["O", 0.2521, 0.6373, 0.6101], ["O", 0.4432, 0.178, 0.6491], ["O", 0.9126, 0.3293, 0.6039], ["O", 0.1212, 0.3312, 0.9409], ["Hf", 0.0414, 0.8436, 0.7263], ["Hf", 0.2872, 0.2088, 0.6225], ["O", 0.3101, 0.9175, 0.8179], ["O", 0.3201, 0.5678, 0.9374], ["O", 0.2478, 0.3813, 0.6137], ["O", 0.9155, 0.1435, 0.8001], ["Hf", 0.1283, 0.6886, 0.5698], ["O", 0.52, 0.0074, 0.582], ["O", 0.7488, 0.7587, 0.5532], ["Hf", 0.6273, 0.644, 0.561], ["Hf", 0.2708, 0.7165, 0.7152], ["Hf", 0.6766, 0.4478, 0.8733], ["O", 0.401, 0.8936, 0.9813], ["O", 0.1531, 0.7841, 0.7752], ["O", 0.3126, 0.5732, 0.854]]}, "definitions": "The barrier for holes is the channel's valence edge less the insulator's, and that for electrons is the insulator's conduction edge less the channel's. By our own rule, the glass's valence edge passes over one filled level for every 20 anions, which in oxides usually puts it 0.2 to 0.7 eV under the highest, and with nitrogen can put it further. Its conduction edge passes over up to as many empty levels that are spread over fewer than ten atoms.", "run_times": ["r²SCAN and HSE06 on the channel's crystal in our DFT code (8 atoms): 28 s on 16 vCPUs (AMD EPYC).", "melt, quench and vibrations of the glass with PET-MAD, 6 runs (99 atoms): 858 to 1,550 s each on 4 vCPUs (AMD EPYC, Intel Xeon).", "r²SCAN relaxation of the glass in our DFT code, 6 runs (99 atoms): 121 to 575 s each on 16 vCPUs (AMD EPYC, Intel Xeon).", "levels of the glass in our DFT code, once with HSE06 and twice with dielectric-dependent PBE0, 6 runs (99 atoms): 457 to 883 s each on 16 vCPUs (AMD EPYC, Intel Xeon).", "melt and quench of the insulator on the channel with PET-MAD, 10 runs (238 atoms): 680 to 1,506 s each on 16 vCPUs (AMD EPYC, Intel Xeon).", "r²SCAN relaxation of the stack in our DFT code, 10 runs (238 atoms): 224 to 832 s each on 16 vCPUs (AMD EPYC, Intel Xeon)."]}